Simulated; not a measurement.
{"material": "amorphous Ti₅₈Nb₄₂ oxide", "family": "optical oxide films and glasses", "design": {"base": "Ti", "second": "Nb", "second_percent": 42, "third": null, "third_percent": 0, "fourth": null, "fourth_percent": 0}, "nominal_atomic_percent": {"Nb": 13.08, "O": 68.85, "Ti": 18.07}, "method": "One cell of this glass, which learned potentials quenched from the melt and DFT then relaxed. One cell's values scatter about the glass's. Springs kept the hot anions from pairing. So fast a quench leaves more disorder than a real glass has, and the composition may really crystallise or unmix. VASP then calculated the cells in r²SCAN+rVV10 at one k-point, without spin. A cell counts as relaxed if no force is over 0.15 eV/Å. A learned potential proposes how the ions follow a strain or a field, and directions in which it slides are pinned. That can leave one cell's modulus a fifth too high. The moduli are Voigt's averages, an upper bound. Neighbours are counted within 1.32 times the cation's usual distance to its three nearest anions, and their means are over the cations. The mean bond length averages each kind of bond's median. The formation energy is from the elements' crystals and molecules, whose runs had their own cutoff and k-meshes, with no correction. The electrons' responses are plain r²SCAN's. The spectrum is of independent electrons on a finer mesh, with the empty bands raised by HSE06's shift. Tauc's line is fitted where α is 30,000 to 200,000 per cm, and no gap is given where it ends well below the cells' lowest transitions. The index is at 633 nm, from ε∞ in a finite field, with that spectrum's dispersion.", "check_against_measurements": {"summary": "Against measurements on dense films and bulk glasses of oxides and oxynitrides, this method's mean error, and its root-mean-square error in a change, were: density 1% low and 5% (45 cases); Young's modulus 18% low and 21% (29 cases); index 1% high and 3% (34 cases); dielectric constant κ 3% low and 37% (76 cases); Tauc gap 13% low and 23% (31 cases, and 1 with no value). Over amorphous materials of all sorts, they were 1% high and 2% for 50 bond lengths, and 1% high and 13% for 53 coordination numbers. No formation energy or thermal conductivity was compared.", "properties": {"density": {"bar": "met", "least_change_taken_as_resolved": "12%"}, "Young's modulus": {"bar": "missed, with an error in a change of 21% (23% among films), against a bar of 11% and 64% for predicting no change", "least_change_taken_as_resolved": "26%"}, "refractive index": {"bar": "missed, with an error in a change of 4.1% among films, against a bar of 3.5% and 19% for predicting no change", "least_change_taken_as_resolved": "7%"}, "dielectric constant κ": {"bar": "missed, with an error in a change of 37% (45% among films), against a bar of 15% and 90% for predicting no change", "least_change_taken_as_resolved": "57%"}, "Tauc gap": {"bar": "missed, with an error in a change of 23%, against a bar of 9% and 39% for predicting no change", "least_change_taken_as_resolved": "26%"}, "mean bond length": {"bar": "missed, with an error in a change of 2.7% among films, against a bar of 2% and 22% for predicting no change", "least_change_taken_as_resolved": "4%"}, "mean coordination number": {"bar": "missed, with an error in a change of 13% (15% among films), against a bar of 10% and 69% for predicting no change", "least_change_taken_as_resolved": "17%"}}}, "atoms_in_the_cell": {"Nb": 12, "O": 66, "Ti": 18}, "density_g_per_cm3": 4.402, "youngs_modulus_gpa": 131.151, "mean_coordination": 5.9, "mean_bond_length_angstrom": 1.965, "formation_energy_ev_per_atom": -3.102, "static_dielectric_constant": 27.626, "refractive_index": 2.391, "tauc_gap_ev": 4.033, "bulk_modulus_gpa": 102.326, "shear_modulus_gpa": 50.977, "electronic_dielectric_constant": 5.379, "hse06_gap_between_levels_at_gamma_ev": 4.078, "failures": [], "structure_from_the_learned_potential": {"cubic_cell_side_angstrom": 10.544, "positions_angstrom": {"Nb": [[0.025, 0.271, 4.001], [7.199, 9.957, 9.553], [5.229, 6.929, 1.894], [2.779, 3.943, 6.365], [8.512, 2.369, 8.845], [8.058, 0.835, 1.779], [9.156, 9.049, 6.523], [0.629, 7.584, 3.466], [1.466, 9.492, 8.816], [7.59, 4.462, 2.405], [3.518, 0.382, 5.64], [8.736, 5.482, 6.803]], "O": [[7.504, 9.003, 7.545], [9.907, 2.229, 4.251], [3.192, 6.417, 9.201], [5.95, 6.745, 8.206], [4.531, 4.324, 5.642], [1.514, 3.654, 5.141], [6.87, 4.048, 4.022], [1.313, 0.942, 9.253], [3.607, 2.095, 6.69], [4.729, 5.617, 3.166], [9.164, 6.176, 0.447], [2.995, 9.212, 5.221], [10.103, 0.937, 2.039], [10.232, 6.084, 4.003], [3.686, 1.298, 3.999], [2.938, 8.907, 9.88], [9.515, 7.194, 6.501], [4.402, 8.317, 7.33], [8.042, 3.599, 7.373], [10.178, 2.956, 9.862], [7.392, 8.631, 5.096], [1.821, 8.013, 7.429], [4.036, 2.081, 9.679], [5.629, 6.94, 10.543], [7.22, 1.879, 5.519], [9.421, 4.236, 2.422], [3.644, 7.757, 1.726], [1.562, 2.442, 0.976], [7.125, 1.091, 8.595], [7.281, 6.381, 2.996], [6.661, 0.108, 0.746], [6.254, 0.729, 3.227], [8.343, 10.201, 3.31], [6.272, 4.868, 1.009], [7.087, 6.044, 5.994], [9.319, 8.109, 2.317], [3.478, 10.431, 1.542], [1.251, 9.613, 2.904], [2.154, 7.064, 4.384], [5.36, 10.432, 5.695], [8.015, 3.949, 9.959], [1.068, 7.448, 1.598], [10.235, 9.665, 7.849], [8.876, 0.922, 10.418], [9.692, 1.808, 7.494], [6.158, 8.518, 2.453], [9.485, 4.248, 5.54], [3.522, 4.639, 0.627], [9.033, 0.255, 5.572], [0.976, 5.219, 10.284], [1.472, 4.584, 2.762], [5.543, 9.312, 9.419], [7.592, 2.567, 1.856], [8.262, 5.909, 8.633], [0.509, 7.667, 9.43], [4.889, 7.063, 5.347], [4.898, 2.543, 1.659], [2.503, 5.797, 6.769], [8.487, 8.735, 10.241], [1.377, 0.708, 5.072], [5.555, 4.27, 9.117], [2.71, 10.528, 7.572], [0.726, 9.786, 0.251], [10.309, 8.898, 4.762], [2.136, 3.469, 8.112], [10.512, 5.236, 7.999]], "Ti": [[2.263, 9.141, 1.302], [6.996, 0.239, 4.845], [1.523, 6.351, 8.48], [0.289, 1.367, 0.275], [1.819, 4.245, 1.051], [6.086, 7.755, 6.682], [6.688, 5.486, 9.643], [8.926, 2.378, 5.902], [4.757, 3.487, 0.096], [9.903, 7.814, 0.485], [3.065, 7.551, 5.951], [4.46, 7.712, 9.138], [2.81, 1.784, 8.435], [5.628, 5.34, 4.733], [4.592, 1.013, 2.46], [7.74, 8.184, 3.28], [9.738, 4.915, 9.716], [0.073, 4.206, 3.88]]}}, "structure_relaxed_by_dft": {"cubic_cell_side_angstrom": 10.459, "positions_angstrom": {"Nb": [[10.401, 0.223, 3.911], [7.024, 9.942, 9.521], [5.31, 6.881, 1.969], [3.025, 3.841, 6.396], [8.45, 2.368, 8.79], [7.923, 1.132, 1.804], [8.933, 9.009, 6.479], [0.4, 7.453, 3.409], [1.301, 9.31, 8.716], [8.157, 4.865, 2.377], [3.403, 0.371, 5.199], [8.724, 5.467, 6.818]], "O": [[7.334, 8.906, 7.573], [9.918, 2.247, 4.232], [3.155, 6.263, 9.192], [5.842, 6.638, 8.208], [4.698, 4.142, 5.552], [1.638, 3.53, 5.309], [7.283, 4.288, 3.906], [1.278, 0.851, 9.232], [3.468, 1.862, 6.492], [4.794, 5.464, 3.104], [9.115, 6.08, 0.667], [3.099, 8.991, 4.968], [9.992, 0.946, 2.042], [9.702, 5.899, 3.57], [3.719, 1.143, 3.598], [2.777, 8.701, 9.846], [9.47, 7.184, 6.461], [4.31, 8.228, 7.282], [7.989, 3.63, 7.321], [10.099, 2.918, 9.838], [7.23, 8.709, 5.125], [1.717, 7.82, 7.372], [4.095, 1.462, 9.417], [5.438, 6.853, 0.05], [7.192, 2.087, 5.467], [9.931, 3.962, 2.17], [3.62, 7.665, 1.865], [1.606, 2.401, 1.007], [7.094, 1.073, 8.427], [7.113, 6.604, 3.197], [6.427, 0.384, 0.76], [6.246, 1.119, 3.135], [8.216, 10.327, 3.321], [6.684, 5.265, 1.175], [7.07, 6.029, 6.012], [9.15, 8.178, 2.252], [3.379, 10.32, 1.385], [1.154, 9.413, 2.898], [1.706, 6.917, 4.589], [5.282, 0.033, 5.538], [7.937, 3.921, 9.892], [0.993, 7.268, 1.616], [9.996, 9.599, 7.864], [8.712, 0.955, 10.366], [9.7, 1.877, 7.468], [6.054, 8.669, 2.396], [9.594, 4.298, 5.55], [3.326, 4.514, 0.671], [8.934, 0.34, 5.59], [0.979, 5.135, 10.227], [1.743, 4.612, 3.044], [5.388, 9.246, 9.456], [7.769, 2.897, 1.837], [8.219, 5.936, 8.662], [0.349, 7.471, 9.333], [4.821, 6.883, 5.32], [4.773, 2.512, 1.179], [2.608, 5.65, 6.794], [8.261, 8.685, 10.218], [1.353, 0.619, 4.971], [5.455, 4.159, 9.211], [2.492, 10.205, 7.447], [0.552, 9.564, 0.269], [9.977, 8.818, 4.651], [2.749, 3.386, 8.358], [10.439, 5.088, 7.969]], "Ti": [[2.292, 8.92, 1.314], [6.875, 0.472, 4.794], [1.512, 6.175, 8.447], [0.297, 1.365, 0.308], [1.668, 4.233, 1.264], [5.972, 7.634, 6.659], [6.621, 5.451, 9.671], [8.93, 2.442, 5.88], [4.13, 3.291, 10.049], [9.793, 7.896, 0.463], [2.986, 7.453, 5.905], [4.335, 7.626, 9.112], [2.802, 1.438, 8.265], [5.779, 5.258, 4.627], [4.759, 0.956, 1.941], [7.601, 8.38, 3.29], [9.657, 4.906, 9.748], [0.244, 4.072, 3.916]]}}, "run_times": ["melt and quench on the learned potential PET-MAD-S 1.6 (with VASP's single points, to correct its pressure), 6 runs (96 to 103 atoms): 5,205 to 8,844 s each on 4 vCPUs (AMD EPYC).", "r²SCAN+rVV10 relaxation in VASP, 6 runs (96 to 103 atoms): 437 to 2,668 s each on 16 vCPUs (AMD EPYC).", "r²SCAN response to a field in VASP, 4 runs (96 to 103 atoms): 1,576 to 2,802 s each on 16 vCPUs (AMD EPYC, Intel Xeon).", "r²SCAN+rVV10 force constants in VASP, 4 runs (96 to 103 atoms): 619 to 1,381 s each on 16 vCPUs (AMD EPYC, Intel Xeon).", "r²SCAN+rVV10 elastic constants in VASP, 5 runs (96 to 103 atoms): 1,448 to 2,903 s each on 16 vCPUs (AMD EPYC).", "HSE06 levels in VASP, 4 runs (96 to 103 atoms): 172 to 397 s each on 16 vCPUs (AMD EPYC, Intel Xeon).", "r²SCAN optical spectrum in VASP, 4 runs (96 to 103 atoms): 632 to 1,243 s each on 16 vCPUs (AMD EPYC, Intel Xeon).", "r²SCAN+rVV10 elastic constants in VASP, with no result: 960 s on 16 vCPUs (AMD EPYC)."]}